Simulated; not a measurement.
{"formula": "AlSb", "space_group": "F-43m", "property": "the thermal expansion, the Grüneisen parameter, and the volume and bulk modulus when warm", "method": {"name": "quasi-harmonic phonons, starting from the crystal as relaxed in r²SCAN+rVV10", "program": "The DFT code; the learned potential PET-OMAD; the learned potential PET-MAD; the learned potential PET-OMat", "settings": {"functional": "r2SCAN", "axes": false}, "run_in": "r²SCAN+rVV10", "by_quantity": ["bulk modulus: r²SCAN+rVV10, Reuss's bound at 300 K", "Grüneisen parameter, linear thermal expansion: r²SCAN+rVV10, quasi-harmonic to first order, at 300 K", "heat capacity: r²SCAN+rVV10, quasi-harmonic to first order, at constant pressure, with the electrons' part, if any, at 300 K", "mean linear thermal expansion: r²SCAN+rVV10, quasi-harmonic to first order"], "in_general": "Phonons at a few wavevectors are calculated with the crystal pulled and pushed, after relaxing it in the chosen functional. Grüneisen's relation gives the expansion, at the volume of 0 K. Further anharmonicity and magnetic disorder are left out. For 50 simple crystals at 300 K, PBEsol and r²SCAN were typically 5–10% off measurement, and one time in ten a quarter off (Adachi, 2009; Corruccini and Gniewek, 1961; others). The DFT code gives the forces and stresses. Our own scripts take the compliance and the phonons by finite differences, and sum over the modes. Learned potentials, on structures that they relaxed, usually guide the choice of wavevectors and swelling.", "caveats": ["Learned potentials only chose its wavevectors and screened its stability.", "This first-order formula was chosen here over the full quasi-harmonic one because it matched measured expansions better, and this crystal may have been among those compared."]}, "caution": "Some of these results are doubtful; see the notes after them.", "values": {"mean_linear_thermal_expansion_at_300_K_by_r²SCAN+rVV10_in_10⁻⁶/K": 4.3, "mean_linear_thermal_expansion_from_300_to_1000_K_by_r²SCAN+rVV10_in_10⁻⁶/K": 4.9, "mean_Grüneisen_parameter_at_300_K_by_r²SCAN+rVV10": 0.57, "thermal_pressure_coefficient_at_300_K_by_r²SCAN+rVV10_in_MPa/K": 0.73, "Reuss_bulk_modulus_at_300_K_by_r²SCAN+rVV10_in_GPa": "56.3 (and 57.5 at 0 K without vibrations)", "heat_capacity_at_constant_pressure_at_300_K_by_r²SCAN+rVV10_in_J/(K·mol_of_atoms)": 22.7, "volume_at_300_K_with_vibrations_by_r²SCAN+rVV10_in_Å³_per_atom": "29.36 (and 29.20 without them)", "mean_linear_thermal_expansion_at_300_K_in_the_full_quasi-harmonic_approximation_by_r²SCAN+rVV10_in_10⁻⁶/K": 4.4, "share_of_the_positive_part_of_the_expansion_at_300_K_that_modes_with_a_negative_Grüneisen_parameter_cancel_by_r²SCAN+rVV10_in_%": 29}, "structure": {"cell": {"a": 6.159}, "sites": [["Al", "4a", 0, 0, 0], ["Sb", "4c", 0.25, 0.25, 0.25]], "relaxed_in": "r²SCAN+rVV10", "starting_structure": "a measured one from the Crystallography Open Database"}, "notes_on_the_results": {"notes": ["Thermal expansion, quasi-harmonic to first order, in the DFT code with r²SCAN+rVV10. The phonons are frozen waves at 6 special wavevectors, in supercells of up to 12 atoms, with the crystal pulled and pushed by up to 0.8%. The wavevectors were chosen by the learned potentials PET-OMAD and PET-MAD, which give 2.3 and 3.2 × 10⁻⁶/K for the mean coefficient, on structures that the potentials relaxed and DFT didn't. In our tests such a set typically missed a denser one's mean coefficient by 1%, and one time in ten by 4%.", "At 300 K the mean linear coefficient is 4.3 × 10⁻⁶/K. The mean coefficient is 0.8 at 100 K, 3.4 at 200 K, 4.7 at 400 K, 4.9 at 500 K, 5.0 at 700 K, 5.1 at 1000 K and 5.2 at 1300 K, and averages 4.9 from 300 to 1000 K. The modes and the stiffness are kept as at 0 K, so a real crystal's coefficient usually rises further when hot.", "At 300 K the coefficient is the mean Grüneisen parameter, 0.57, times the heat capacity, 1.29 J/(K cm³), over three times the bulk modulus, 56.7 GPa by Reuss's bound, all at the volume that zero-point motion gives at 0 K. The first two multiply to the thermal pressure coefficient, by which the pressure rises at fixed volume: 0.73 MPa/K. The full quasi-harmonic approximation, which lets the crystal soften as it swells and here, as a simplification, takes each frequency as a straight line in the strain, gives 4.4 × 10⁻⁶/K, and in insulators tends to overshoot.", "The lower half of the modes, at 92 cm⁻¹ on average and with 87% of their kinetic energy on Sb, have a Grüneisen parameter of −0.10, and add −0.4 × 10⁻⁶/K to the mean coefficient. For the upper half (307 cm⁻¹, 87% on Al) those are 1.34 and 4.7. In our test, a finer set of wavevectors typically moved such a parameter by under 0.1, but by up to 0.4, and a frequency by up to 6%.", "Modes with a negative Grüneisen parameter, which stiffen as the crystal swells, take 1.8 × 10⁻⁶/K from the mean coefficient, which is 29% of what the rest adds. They lie at 68 cm⁻¹ on average, with 83% of their kinetic energy on Sb.", "Zero-point motion changes the static crystal's volume by +0.38%, and warming to 300 K by a further +0.18%, which makes 29.36 Å³ per atom. That takes the bulk modulus from the static crystal's 57.5 GPa to 56.3. The heat capacity at 300 K is 22.7 J/(K·mol of atoms) at constant volume, and 22.7 at constant pressure.", "The calculated modes' frequencies follow, in cm⁻¹ at the volume of 0 K, with each one's Grüneisen parameter under an even pressure in brackets. At q = (1/6, 1/6, 1/6), which stands for 7.4% of the zone: 2 × 35 (−0.40), 77 (1.07), 2 × 311 (1.21), 334 (1.04). At L, which stands for 3.7% of the zone: 2 × 52 (−1.69), 152 (0.88), 2 × 306 (1.35), 328 (1.14). At q = (1/2, 1/6, 1/6), which stands for 22.2% of the zone: 59 (−0.82), 71 (−0.10), 117 (1.02), 299 (1.40), 301 (1.40), 329 (1.06). At q = (1/2, 1/2, 1/6), which stands for 22.2% of the zone: 61 (−0.95), 82 (−0.14), 136 (0.92), 302 (1.39), 302 (1.43), 316 (1.18). At q = (5/6, 1/6, 1/6), which stands for 22.2% of the zone: 69 (−1.48), 88 (−0.62), 145 (1.15), 2 × 293 (1.57), 329 (1.07). At q = (5/6, 1/2, 1/6), which stands for 22.2% of the zone: 80 (−0.63), 97 (−0.28), 140 (1.10), 292 (1.53), 304 (1.52), 305 (1.18). Here q is in the reciprocal axes of the conventional cell.", "In DFT the crystal is stable at the wavevectors that were calculated, near the volume that zero-point motion gives it, and hasn't been tested elsewhere. It is stable throughout the zone in the learned potentials PET-OMAD, PET-MAD and PET-OMat, on structures that the potentials relaxed and DFT didn't. Left out are defects, melting and other changes of phase, and any anharmonicity beyond the modes' shift with strain."], "on_the_method": {"caveats": ["The wavevectors were chosen by the learned potentials PET-OMAD and PET-MAD, which give 2.3 and 3.2 × 10⁻⁶/K for the mean coefficient, on structures that the potentials relaxed and DFT didn't. In our tests such a set typically missed a denser one's mean coefficient by 1%, and one time in ten by 4%.", "For the upper half (307 cm⁻¹, 87% on Al) those are 1.34 and 4.7. In our test, a finer set of wavevectors typically moved such a parameter by under 0.1, but by up to 0.4, and a frequency by up to 6%."]}}, "run_times": {"this_calculation": ["The learned potential PET-OMAD, relaxation, and quasi-harmonic phonons in supercells (2-atom unit cell): 24 s on 4 vCPUs (AMD EPYC).", "The learned potential PET-MAD, relaxation, and quasi-harmonic phonons in supercells (2-atom unit cell): 39 s on 4 vCPUs (AMD EPYC).", "The learned potential PET-OMat, relaxation, and quasi-harmonic phonons in supercells (2-atom unit cell): 28 s on 4 vCPUs (AMD EPYC).", "r²SCAN+rVV10 single point, 10 runs: from 4 s (2 atoms, 7×7×7 k-mesh) to 52 s (4 atoms, 196 k-points) on 4 vCPUs (Intel Xeon), summing to 3.5 min.", "r²SCAN+rVV10 single point, 34 runs (12 atoms): from 30 s to 1.9 min (both of those: 72 k-points) on 16 vCPUs (Intel Xeon), summing to 37 min.", "Together these used 10 vCPU-hours."]}}